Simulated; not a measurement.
{"formula": "Ca2TaVO6", "space_group": "P-1", "property": "electric field gradients and quadrupole couplings", "method": {"name": "r²SCAN+U (U = 1 eV on V)", "program": "dft", "known_error": "In our tests on 74 crystals, none a known magnet or with a U, 83 quadrupole couplings lay typically 10% from the measured ones, but small ones can be far off, and in four salts with nearly degenerate d orbitals Fe's Mössbauer splittings were mostly 1.6 to 3 times too large."}, "notes": ["The gradients are for atoms at rest. Vzz is the tensor's principal value of largest size. A coupling is the size of eQVzz/h, for the isotope's tabulated quadrupole moment Q (Stone, IAEA, INDC(NDS)-0833, 2021). A site's number counts its element's sites in the structure's order.", "Spin–orbit coupling is left out, which can move the gradients at and beside Ta. In our tests it moved some heavy elements' by next to nothing, and Bi's in Bi₂Se₃ by over half.", "The gradients are those of the magnetic state, whose order, uneven filling of the orbitals or slight distortion can give a site a gradient or an asymmetry that the structure's symmetry forbids. Where it makes a site's atoms differ, the largest is given. An NQR line leaves out the hyperfine field of that order, which would split it.", "The remaining notes are on the crystal's structure and ground state.", "In our tests on oxides, the gap in r²SCAN with a U missed measured ones by 0.5 eV on average, and was about as often too wide as too narrow.", "r²SCAN+U can choose the wrong magnetic order, or give one to a crystal that really has none.", "With a U, an order of the d orbitals can distort a crystal far more than it really does."], "caution": "The crystal's structure or ground state is in some doubt; see the notes after the results.", "values": {"sites": {"Ca": {"Vzz_1e21_V_per_m2": -2.51, "asymmetry": 0.41, "isotope": "43Ca", "quadrupole_coupling_size_MHz": 2.48, "highest_NQR_line_MHz": 0.522}, "Ta": {"Vzz_1e21_V_per_m2": -7.43, "asymmetry": 0.22, "isotope": "181Ta", "quadrupole_coupling_size_MHz": 569, "highest_NQR_line_MHz": 121}, "V": {"Vzz_1e21_V_per_m2": -8.62, "asymmetry": 0.08, "Vzz_axis": "towards a neighbouring O", "isotope": "51V", "quadrupole_coupling_size_MHz": 10.8, "highest_NQR_line_MHz": 2.32}, "O1": {"Vzz_1e21_V_per_m2": 1.75, "asymmetry": 0.52, "isotope": "17O", "quadrupole_coupling_size_MHz": 1.08, "highest_NQR_line_MHz": 0.31}, "O2": {"Vzz_1e21_V_per_m2": -2.3, "asymmetry": 0.74, "isotope": "17O", "quadrupole_coupling_size_MHz": 1.42, "highest_NQR_line_MHz": 0.393}, "O3": {"Vzz_1e21_V_per_m2": 1.7, "asymmetry": 0.56, "isotope": "17O", "quadrupole_coupling_size_MHz": 1.05, "highest_NQR_line_MHz": 0.299}}}, "structure": {"cell": {"a": 5.449, "b": 5.453, "c": 5.509, "alpha": 119.53, "beta": 119.31, "gamma": 90.35}, "sites": [["Ca", "2i", 0.2519, 0.7328, 0.4854], ["Ta", "1a", 0, 0, 0], ["V", "1e", 0.5, 0.5, 0], ["O", "2i", 0.1958, 0.6954, 0.0007], ["O", "2i", 0.2561, 0.1543, 0.9116], ["O", "2i", 0.2954, 0.2928, 0.4897]], "relaxed_in": "r²SCAN+U (U = 1 eV on V)", "starting_structure": "a calculated one from the Alexandria database"}, "ground_state": {"method": "r²SCAN+U", "program": "dft", "energy_above_hull_meV_per_atom": 17, "magnetic_order": "antiferromagnetic"}, "notes_on_the_results": {"notes": ["By Löwdin's projections, V's d orbitals hold 3.26 electrons, and dxy + dx²−y² − (dxz + dyz)/2 − dz² is −0.71, with z along the axis of Vzz. These counts move charge from anions to cations, so they compare only between sites with like neighbours, and to about 0.03 electron. A positive imbalance makes Vzz more positive, but uneven p orbitals, which aren't counted, often outweigh it.", "The remaining notes are on the crystal's structure and ground state.", "The crystal's relaxation began in space group C2/m with 10 atoms in the primitive cell, and didn't keep that symmetry.", "The crystal lies 17 meV per atom above another structure of this formula, one from Alexandria in space group P2_1/c.", "The electrons with a U may settle in several states, and this is the lowest that a search found in this cell."]}, "run_times": {"this_property": ["r²SCAN+U single point with electric field gradients (20 atoms, 196 k-points, spin-polarised): 27 s on 16 vCPUs (AMD EPYC).", "r²SCAN+U single point (20 atoms, 196 k-points, spin-polarised): 31 s on 16 vCPUs (AMD EPYC).", "Together these used 15 vCPU-minutes."]}}